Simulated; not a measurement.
{"formula": "Ti2Ag", "space_group": "I4/mmm", "property": "dilute substitutional solute", "of": {"solute": "Cu"}, "method": {"name": "r²SCAN supercell, relaxed in a fixed cell and corrected for its strain", "program": "dft", "known_error": "In pure non-magnetic metals, plain r²SCAN missed 22 measured heats of solution by 0.13 eV on average and up to 0.5, 32 changes of volume by 0.6 Å³ and up to 3.8, with transition metals' the worst, and 18 bindings with a vacancy by 0.07 eV and up to 0.2, and all three heats at saturation were 0.3 to 0.7 eV too high; no compound was checked."}, "notes": ["One atom of Cu took the place of one of Ag or Ti in a supercell of 48 atoms that repeats every 9.6 Å, and the atoms were relaxed in the fixed cell. Each of two unlike sites was calculated."], "values": {"replaces": "Ag", "heat_of_solution_from_its_element_eV": -0.11, "chemical_potential_of_the_replaced_atom_for_that_heat_from_its_element_eV": -0.13, "heat_of_solution_at_saturation_eV": 0.24, "change_of_volume_Å3_per_solute_atom": -5.3}, "structure": {"cell": {"a": 2.936, "c": 11.887}, "sites": [["Ti", "4e", 0, 0, 0.3284], ["Ag", "2a", 0, 0, 0]], "relaxed_in": "r²SCAN", "starting_structure": "a calculated one from the Materials Project"}, "ground_state": {"method": "r²SCAN", "program": "dft", "energy_above_hull_meV_per_atom": 0, "magnetic_order": "none"}, "notes_on_the_results": {"notes": ["Its heat of solution on Ag is −0.11 eV, counted from fcc Cu (space group Fm-3m), so dissolving it gives off heat. That is for the growth of the host that favours the solute most, with a chemical potential, counted from the element at 0 K, of −0.13 eV for Ag, in equilibrium with elemental Ti. The heat would be 0.64 eV on Ti, in the growth that favours each. So those differences needn't be site preferences. The Cu prefers the site of Ag to that of Ti by 0.78 eV where the host is grown poorest in Ag, and the site of Ag to that of Ti by 0.70 eV where it is poorest in Ti. At saturation the heat on Ag is 0.24 eV, with chemical potentials, counted from the elements at 0 K, of −0.31 eV for Cu and −0.09 eV for Ag, in equilibrium with solid Ti₈CuAg₃ (structure by analogy). That heat depends on how stable solid Ti₈CuAg₃ really is, for which only a predicted structure was used. The higher the heat at saturation, the less dissolves.", "With the Cu on Ag, relaxing moves the nearest atoms: 8 Ti by 0.05 Å inwards; 4 Ag by 0.02 Å inwards. The Cu stays on the site, and as nearest neighbours has 8 Ti at 2.86 Å and 4 Ag at 2.92 Å. By the cell's stress and the host's bulk modulus, each atom of Cu would shrink the crystal by 5.3 Å³, or 31% of a mean atom's volume. The Cu has next to no moment.", "On Ti the Cu would change the volume by −5.3 Å³, and has 8 Ti at 2.75 to 2.89 Å and 4 Ag at 2.88 Å.", "No site between the atoms was calculated. Each cell was relaxed again after the Cu had been pushed 0.3 Å off its place, so that no symmetry could hold it. That gained no more than 0.02 eV. A lower form may still have been missed. Zero-point motion and the entropy of vibrations are left out."]}, "run_times": {"this_property": ["Choice of a supercell: 4 s on 16 vCPUs (AMD EPYC).", "r²SCAN single point, 7 runs: from 16 s (3 atoms, 2,880 k-points) to 3.9 min (48 atoms, 180 k-points) on 16 vCPUs (AMD EPYC), summing to 9.9 min.", "r²SCAN relaxation in a fixed cell, 6 runs (48 atoms, 3×3×3 k-mesh): from 31 s (4 steps) to 88 s (5 steps) on 16 vCPUs (AMD EPYC), summing to 6.5 min.", "Together these used 4.4 vCPU-hours.", "Its runs, timed or not, include those on the perfect crystal, but not any shared ones behind its elements' energies and its competing phases."]}}